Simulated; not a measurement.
{"film": "amorphous Ga–Zn oxide (Ga:Zn = 2:1)", "defect": "one H in an oxygen vacancy", "method": "Plane-wave PAW DFT in VASP 6.6.1, with the potentials In_d, Ga_d_GW, Zn, O and H, at 450 eV, in a periodic amorphous cell of about 72 metal atoms, made self-consistent at the one k-point (¼, ¼, ¼). Each run begins with a rough one in PBEsol, which in a charged cell gives a BRMIX warning, as it starts from neutral atoms. Every run is a single point at a structure that r²SCAN relaxed in our DFT code, in a cell that a learned potential had quenched. A defect's structure is a minimum from a search about one site. It needn't be the lowest there, nor its charge the stable one. The cell has one defect for about 100 O, and a uniform background cancels any charge. Its O are matched to the perfect film's by the least movement, which also names any vacant site, and a distance from the defect is from the nearest of that site and its H. r²SCAN and LAK are meta-GGAs, and HSE06 is a screened hybrid. A shift is a core electron's binding energy, as XPS sees it, less its element's mean in the perfect cell. An initial-state shift has no hole, and is that of the depth of r²SCAN's 1s level, for the metals too. A shift with the hole comes from the cost in total energy of taking an electron from one atom's O 1s, In 3d, Ga 2p or Zn 2p shell and out of the cell, while the valence electrons relax, without spin, and the atoms and the other core electrons are held. That cost less the 1s level's depth is set against its mean over eight O, or two atoms of that metal, drawn at random from the perfect cell, and the difference is added to the initial-state shift. A defect's cell is aligned with the perfect one on the levels of the half of the atoms that lie furthest from the defect. The atoms described are any hydroxyl's O, the nearest metal to any H on metal and, where electrons are trapped, the nearby metal or pair of metals whose spheres gain most s electrons in r²SCAN. Beside an H, those must also match the metals that hold the electrons in our DFT code. If that leaves no O or no metal, the most changed one is added, which is that within 4 Å whose 1s level the defect moves most, up or down. In, Ga and Zn count as bonded to O within 2.65, 2.35 and 2.5 Å, and to H within 2.45, 2.2 and 2.25, and H to O within 1.3.", "film's_making": "The film is modelled by 8 cubic, periodic and stoichiometric cells of 168 atoms, with no surface and no hydrogen of their own. A learned potential cooled each from a melt, at 10 K/ps from 1,900 to 700 K, at no pressure. r²SCAN relaxed the cells to zero pressure, though a cube keeps a shear stress of about 1 GPa, and aged them: it put a vacancy (neutral, and +2) or a proton at each O, or a hydride beside each metal atom, relaxed, undid that and relaxed again, and kept any form that was over 0.04 eV lower with no O–O or metal–metal bond. A wider search can still find lower ones. A sputtered or ALD film isn't made so, and its structure may differ.", "known_errors": "An initial-state shift can have the wrong sign beside a defect: in our first 450 or so defects, r²SCAN's hole added 0.4 to 1.0 eV at a hydroxyl, and took 0.3 to 1.0 eV from a metal with trapped electrons, 0.2 ± 0.1 from a hydride's metal and 0.1 ± 0.2 from an O beside a vacancy. Beside a charged defect that was alone, with no free carriers, the shifts would be roughly 0.2 eV higher for each positive charge and lower for each negative one, which can be 100% of them, and that isn't added. The few drawn atoms leave the zero of the shifts with a hole unsure by about 0.04 eV, or 8% of a shift of 0.5 eV. In five defects' cells, a cutoff of 600 eV or four k-points moved r²SCAN's shifts by at most 0.01 eV, or 2% of their mean size. Between gases, such shifts were within about 5% of those of PySCF with all electrons, though each metal had only two or three gases. No larger cell was tried, and no second code has repeated a film.", "lab_check": "Against hydroxyls' measured O 1s shifts in eight crystalline hydroxides and oxyhydroxides, r²SCAN's were 14% (0.16 eV) off on average, mostly too small, which passes our bar of 25%. LAK's and HSE06's were 12% off. In amorphous InGaZnO₄, ZnGa₂O₄ and ZnAl₂O₄, seven separations of O 1s from a metal's line, less the same in that metal's own oxide, were 92% (0.23 eV) off in r²SCAN, which misses that bar, though the sources themselves scatter by 0.1 to 0.3 eV. The shifts of metal–metal bonds in GaSe and InSe had the right sign and were 33% too small, but are too few for a test. No shift at a vacancy or a hydride was checked.", "series": "XPS shifts: single H atoms in oxygen vacancies in amorphous Ga–Zn oxide (Ga:Zn = 2:1)", "cell": {"name": "cell 3, site 167", "atoms_with_no_defect": "Ga48 Zn24 O96", "side_Å": 12.69, "film's_density_g/cm³": 5.08}, "charge": "−1", "hydrogen_is": "H on metal", "metals_about_the_vacant_site_in_the_perfect_film": "Ga3", "atoms_within_4_Å_of_the_defect_or_described_below,_by_their_numbers_in_this_cell,_xyz_in_Å": "the vacant site: 0.27 0.41 0.32; H 167: 0.00 0.00 0.00; Ga 14: -0.57 1.63 0.01; Ga 26: 0.99 -0.71 -1.11; O 74: 0.87 1.67 1.39; O 162: -1.61 1.15 -1.56; O 99: 1.12 -2.42 -0.30; Zn 62: 2.81 0.92 1.04; O 155: -0.39 -1.53 -2.20; Ga 1: 0.48 0.40 3.10; O 133: 2.85 -0.31 -0.47; O 97: 1.21 0.53 -2.55; O 120: 0.26 2.91 -1.10; O 150: -0.55 -1.14 2.83; O 116: 2.17 -0.32 2.64; O 127: -1.87 2.53 0.99; O 126: -3.24 0.24 0.70; Zn 68: -0.18 1.90 -2.73; Zn 61: -0.58 -3.16 -1.22; Ga 45: 1.44 3.40 1.71; Ga 18: -3.28 0.67 -1.11; O 102: 3.08 3.11 0.86; Zn 66: -1.06 1.72 4.18", "about_this_form": ["Its H is bonded as at charge +1, and metals nearby trap the two further electrons. Except in Ga-rich films with no In, such forms nearly always lie over their site's form at +1 in HSE06, even with the Fermi level at the conduction edge."], "atoms": [{"line": "O 1s of atom 162", "is": "the most changed O within 4 Å", "neighbours_(and_how_many_O_each_metal_has)": "Ga at 1.79 Å (4 O), Ga at 1.95 Å (4 O), Zn at 1.99 Å (4 O)", "from_the_defect_Å": 2.53, "in_the_perfect_film": "Ga at 1.81 Å (4 O), Ga at 1.86 Å (4 O), Zn at 2.09 Å (4 O)", "moved_from_there_Å": 0.26, "initial-state_shift_in_r²SCAN_eV": -0.7, "of_which_the_change_from_the_perfect_film_eV": -0.4, "shift_with_the_hole_eV": {"r²SCAN": -0.72, "LAK": -0.74, "HSE06": -0.76}}, {"line": "Ga 2p of atom 26", "is": "the nearest metal to an H on metal", "neighbours": "O at 1.89, 1.91, 1.94 and 2.01 Å; H at 1.64 Å; nearest metal Zn at 2.91 Å", "from_the_defect_Å": 1.64, "in_the_perfect_film": "O at 1.89, 1.89, 1.91, 1.99 and 2.03 Å; nearest metal Zn at 2.97 Å", "moved_from_there_Å": 0.22, "initial-state_shift_in_r²SCAN_eV": -0.1, "of_which_the_change_from_the_perfect_film_eV": 0.09, "shift_with_the_hole_eV": {"r²SCAN": -0.31, "LAK": -0.29, "HSE06": -0.34}}, {"line": "Zn 2p of atom 66", "is": "a metal with a share of the trapped electrons", "neighbours": "O at 1.89, 1.98 and 2.48 Å; nearest metal Ga at 2.30 Å", "from_the_defect_Å": 4.29, "in_the_perfect_film": "O at 1.93, 1.98, 2.02 and 2.11 Å; nearest metal Ga at 3.02 Å", "moved_from_there_Å": 0.42, "s_electrons_gained_in_r²SCAN": 0.19, "initial-state_shift_in_r²SCAN_eV": 0.41, "of_which_the_change_from_the_perfect_film_eV": 0.25, "shift_with_the_hole_eV": {"r²SCAN": -0.4, "LAK": -0.47, "HSE06": -0.5}}, {"line": "Ga 2p of atom 1", "is": "a metal with a share of the trapped electrons", "neighbours": "O at 1.88, 1.89, 2.17 and 2.28 Å; nearest metal Zn at 2.30 Å", "from_the_defect_Å": 2.79, "in_the_perfect_film": "O at 1.82, 1.83, 1.85 and 1.86 Å; nearest metal Zn at 2.93 Å", "moved_from_there_Å": 1.04, "s_electrons_gained_in_r²SCAN": 0.12, "initial-state_shift_in_r²SCAN_eV": -0.5, "of_which_the_change_from_the_perfect_film_eV": -0.11, "shift_with_the_hole_eV": {"r²SCAN": -0.96, "LAK": -0.98, "HSE06": -1.08}}], "other_atoms_within_4_Å": {"columns": "the atom (and its neighbours), its distance from the defect in Å, its initial-state shift in r²SCAN, and the change in that from the perfect film, in eV", "rows": ["Ga 14 (4 O and 1 H, was 4 O) 1.51 -0.01 0.12", "O 74 (Ga3Zn, was Ga2Zn) 1.76 -0.14 -0.15", "O 99 (Ga2Zn) 2.68 -0.35 0.03", "Zn 62 (5 O, was 4 O) 2.69 0.11 -0.28", "O 155 (Ga2Zn) 2.71 -0.59 -0.02", "O 133 (Ga2Zn) 2.80 0.00 -0.02", "O 97 (Ga2Zn) 2.87 -0.33 -0.12", "O 120 (Ga2Zn) 2.88 -0.35 -0.07", "O 150 (GaZn2) 3.06 -0.83 -0.38", "O 116 (Ga2Zn, was Ga2) 3.09 -0.32 0.05", "O 127 (Ga3) 3.09 -0.25 -0.26", "O 126 (Ga3) 3.32 -0.71 -0.20", "Zn 68 (4 O) 3.33 -0.06 -0.22", "Zn 61 (4 O) 3.44 -0.42 -0.09", "Ga 45 (4 O) 3.51 0.18 0.09", "Ga 18 (4 O) 3.53 -0.42 -0.20", "O 102 (Ga2Zn2) 3.94 0.16 -0.12"]}, "initial-state_shifts_in_r²SCAN_of_the_cell's_95_O": {"mean_change_from_the_perfect_film_of_the_12_within_4_Å_eV": -0.14, "greatest_eV": {"here": 1.07, "at_the_same_sites_in_the_perfect_film": 1.07}, "number_over_+0.8_eV": {"here": 2, "at_the_same_sites_in_the_perfect_film": 4}}, "rough_addition_to_the_shifts_beside_the_defect_if_it_were_alone,_with_no_background_or_free_carriers,_as_a_point_charge_in_the_film's_calculated_static_permittivity_eV": -0.26, "mean_seconds_for_one_hole_on_16_vCPUs,_with_the_last_two_starting_from_r²SCAN's_orbitals": {"the start in PBEsol": 266, "r²SCAN": 296, "LAK": 306, "HSE06": 2658}, "run_times": ["r²SCAN ground state, with core levels and field gradients, in VASP, 2 runs (168 atoms): 660 to 686 s each on 16 vCPUs (AMD EPYC, Intel Xeon).", "single points with a core hole in r²SCAN, then LAK, then HSE06, in VASP, 4 runs (168 atoms): 3,310 to 3,757 s each on 16 vCPUs (AMD EPYC, Intel Xeon).", "LAK ground state, with core levels and field gradients, in VASP (168 atoms): 530 s on 16 vCPUs (AMD EPYC).", "HSE06 ground state, with core levels and field gradients, in VASP (168 atoms): 3,093 s on 16 vCPUs (AMD EPYC)."]}